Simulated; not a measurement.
{"formula": "Mn3Pt5", "space_group": "Cmmm", "property": "magnetocrystalline anisotropy and orbital moments", "method": {"name": "r²SCAN with spin–orbit coupling, in the projected form, by second variation, summed by tetrahedra", "program": "dft", "known_error": "On 20 ferromagnetic metals in our tests, given their measured structures and orders, it had the measured easy direction for 16 and the anisotropy constant within a factor of two for 10, but another order can reverse its sign. r²SCAN has no unique form for spins that can tilt. On 60 random magnets with small cells, in the DFT code but with smearing, older PAW data and coarser k-meshes, the spin–orbit part in its multicollinear form, which we trust less, differed from the projected form's by a median of 21%, and had the other sign for 6. In the projected form, second variation came within 10% of self-consistent runs for 56 of the 58 of those that had both."}, "notes": ["The anisotropy field is 2K/M, the magnetic hardness is √(K/μ₀M²), and the bound on the energy product is for a coercivity as large as that field.", "The anisotropy is for 0 K, and includes the dipolar energy. We haven't tested the orbital moments against measurements.", "The remaining notes are on the crystal's structure and ground state.", "r²SCAN can give a metal moments that are too large, or that the real one lacks, and can choose the wrong order.", "r²SCAN's large moments on Mn made several metals' volumes over 5% too large in our tests."], "caution": "Some of these results are doubtful; see the notes after them.", "values": {"anisotropy_constant_MJ_per_m3": 0.28, "anisotropy_energy_meV_per_magnetic_atom": 0.07, "easy_axis": "a", "hard_axis": "b", "direction_is_clear_of_the_k_point_error": true, "anisotropy_field_T": 1.7, "magnetic_hardness_parameter": 1.42, "bound_on_the_energy_product_kJ_per_m3": 35, "spin_magnetisation_T": 0.42, "orbital_moments_μB": {"spins along a": {"Mn1": 0.029, "Mn2": 0.025, "Pt1": 0.032, "Pt2": -0.003, "Pt3": 0.01}, "spins along c": {"Mn1": 0.035, "Mn2": 0.023, "Pt1": 0.0, "Pt2": 0.003, "Pt3": 0.005}}}, "structure": {"cell": {"a": 7.647, "b": 7.881, "c": 3.942}, "sites": [["Mn", "2a", 0, 0, 0], ["Mn", "4j", 0, 0.2608, 0.5], ["Pt", "2b", 0.5, 0, 0], ["Pt", "4e", 0.25, 0.25, 0], ["Pt", "4h", 0.2366, 0, 0.5]], "relaxed_in": "r²SCAN", "starting_structure": "a calculated one from the Open Quantum Materials Database"}, "ground_state": {"method": "r²SCAN", "program": "dft", "energy_above_hull_meV_per_atom": 0, "magnetic_order": "ferrimagnetic"}, "notes_on_the_results": {"notes": ["In the calculated order, spins are opposed in all of the Mn1–Mn2 pairs at 2.85 Å and in none of the Mn2–Mn2 pairs at 3.77 Å. An element's sites are numbered as they come in the structure. The real crystal's pattern can be another.", "Spin–orbit coupling is added to the collinear state by second variation. In r²SCAN the spin moments within atomic spheres are Mn1 −4.04, Mn2 4.04, Pt1 0.19, Pt3 0.07 μB.", "The easiest direction is a. Spins along c cost 0.070 meV per magnetic atom more, and along b, the hardest, 1.442. The barrier between the first two is K = 0.28 MJ/m³, to within about 0.09 from the k-points and how they are summed.", "In meV per magnetic atom, the energy along c less that along a is made of +0.057 from spin–orbit coupling in second variation with smearing, −0.034 from removing the smearing and +0.048 from the dipolar fields between the atoms (without a sample's shape). Half the change in each element's spin–orbit energy is Mn −0.282, Pt +0.379. That splits what two elements cause together equally between them, and would add up to the first part if second order were exact. The shares leave out what removing the smearing adds, so they are at best a rough guide to which element causes the anisotropy.", "Orbital moments are means over a site's atoms, projected on orthogonalised (Löwdin) atomic orbitals, in second variation, and positive where parallel to the atom's spin.", "The elements' parts nearly cancel, so second variation may be far off a self-consistent result.", "The dipolar part is summed over the spin density of the run without spin–orbit coupling. It leaves out each atom's field on itself, taking an atom to be all the points that lie nearest to it.", "In its projected form, r²SCAN sees the spin density only along the direction that is being tested, so a tilt of the spins away from that direction has no exchange field.", "The finest k-mesh has 11,664 points. The directions' energies are summed on it by tetrahedra, which have no smearing but converge more slowly with the k-mesh. The density, the spin and orbital moments and the elements' shares have a Gaussian smearing of 0.1 eV. The PAW data and the cutoff, of 627 eV, are the defaults of the DFT code."]}, "run_times": {"this_property": ["r²SCAN single point (8 atoms, 432 k-points, spin-polarised): 23 s on 8 vCPUs (Intel Xeon).", "NumPy and SciPy, dipolar sum over the spin density: 3 s on 8 vCPUs (Intel Xeon).", "r²SCAN single point with force-theorem magnetic anisotropy, continued from the converged state, 2 runs (8 atoms, 432 k-points, spin-polarised): 3.5 min (3,456-point k-mesh for the non-self-consistent bands) and 10 min (11,664-point k-mesh for the non-self-consistent bands) on 8 vCPUs (Intel Xeon).", "Together these used 1.9 vCPU-hours."]}}